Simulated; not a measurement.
{"step": "SiCl3F* → SiCl3* + F*", "face": "ZrSi₂(021)", "about": "Part of a network of reactions for the thermal atomic layer deposition of ZrSi2 on itself. The slab was cut from the crystal at rev-vdW-DF2's lattice (a = 3.698, b = 14.789, c = 3.674 Å), and is 8.9 Å thick, with its lowest 56% of atoms held and Si outermost. In rev-vdW-DF2 it had the lowest surface energy, by only 2.8%, of 36 endings of 9 low-index faces that aren't polar, each in its smallest cell, at chemical potentials midway between those of the film's equilibria with its two neighbouring solids. In rev-vdW-DF2's tests of this slab with Cl, CO and an adatom, a finer k-mesh than the energies' moved an energy of adsorption by up to 0.02 eV (1.3%), a wider cell (where the site was the same) by 0.03 eV (2.3%), and more held layers by 0.10 eV (7.1%), where the percentages are of those energies' mean size. By rev-vdW-DF2's static energies this ending would take up more Si even at the film's Si-poor limit, so a lone fragment here binds to a face that would probably be partly covered.", "method": "Plane-wave PAW DFT in our DFT code. rev-vdW-DF2 made the structures and vibrations, from starts that learned potentials proposed, and r²SCAN+rVV10, optB88-vdW and RPBE are single points on those structures. optB88-vdW is close kin to rev-vdW-DF2, so their agreement shows little, and RPBE has no dispersion, so it binds large fragments too weakly. A star marks what is adsorbed. Each fragment is alone in its cell on a clean face, where a film that grows is crowded and rough. Energies are electronic, with no zero-point energy unless they say so. The slab is Zr18Si36, with its lowest 30 atoms held, in a cell of 0.92 nm² by 27.5 Å, with a dipole correction. Its k-mesh is 2×2 shifted for structures and 3×3 for energies, which are extrapolated from a Gaussian smearing of 0.2 eV. Each energy had a search for lower electronic states. rev-vdW-DF2's also tested for a magnet, and the other methods have spin only where it found one. Wavenumbers are with the slab held still, so by the reduced mass the stretch of a bond to one of its atoms is too low, by up to about half where that atom is much the lighter. Reactants and products are each at their lowest found, and apart, from runs that aren't among those timed here. For a metal complex that any cycle doses, a whole silane, H2, O2, O3 and N2O, that is only among the forms in which it lands from the gas. Free molecules and solids were relaxed in rev-vdW-DF2 too, in cells and meshes of their own, and each method has one cutoff for them and the slab. Atoms count as bonded within 1.22 times the sum of their covalent radii plus 0.1 Å, and hollows of different stacking aren't told apart.", "search": "The learned potential PET-MAD began 36 scans and 80 guesses with the bonds half made, and refined the lowest. Another learned potential climbed from 32 copies of the lowest tops. DFT tried 3 of the lowest paths, and a lower one may exist. Moves between sites and conformers are taken to be faster than the step. One calculator jumped between all these structures, which is the likely cause of any warning on its trajectory's energy.", "known_errors": ["Against 15 barriers of small molecules on Ru, Rh, Ir and NiAl, derived from measurements (three are those of functionals that match molecular beams, one of them RPBE), the mean absolute error was 0.41 eV (46% of the mean size) in rev-vdW-DF2, 0.50 (55%) in r²SCAN+rVV10, 0.35 (39%) in optB88-vdW and 0.16 (18%) in RPBE. On average rev-vdW-DF2 put the 7 from the gas 0.56 eV (77%) too low, the 5 splittings on the surface 0.29 eV (31%) too low and the 3 recombinations 0.28 eV (22%) too high. In rev-vdW-DF2, 29 differences between them of over 0.2 eV (0.87 on average) were 58% off, and 86% had the right sign. So rev-vdW-DF2 missed our pass mark (0.2 eV and 25%, with differences under 50% off and 85% right in sign). RPBE met it. Trends between faces are barely tested. No measured case had a halogen, a precursor or a large ligand, or was on Mo or a silicide.", "A random 162 steps were searched again on PET-MAD alone, about three times as hard and from another seed. In rev-vdW-DF2 its top was over 0.1 eV lower (about 14% of a typical barrier) in 24, and that much higher in 11. Only 10 of the lower ones were converged saddles that lead to the products, and those were at most 0.5 eV lower.", "As a test of the program alone, VASP made r²SCAN+rVV10 single points on the same structures for 1099 steps of smaller fragments without spin. Its barriers differed from our DFT code's by a mean 0.004 eV (0.6% of their mean size), and by at most 0.03."], "outcome": "The top is a saddle that was converged on DFT's forces, with a negative curvature along its mode. DFT relaxations from its two sides gave the structures before and after it. Those could stop at 0.05 eV/Å, so either may be a shelf and no true minimum. It's the highest point of a path of several stages, not all of which DFT followed.", "top_above_the_reactants_eV": {"r²SCAN+rVV10": 0.8, "optB88-vdW": 0.69, "RPBE": 1.2}, "top_above_the_free_molecule_eV": {"r²SCAN+rVV10": 0.43, "optB88-vdW": 0.23, "RPBE": 1.41, "signs": "agree"}, "reaction_energy_eV": {"rev-vdW-DF2": -1.03, "r²SCAN+rVV10": -1.09, "optB88-vdW": -0.97, "RPBE": -0.54, "range": "0.55 eV, 61% of their mean size (0.12 eV without RPBE)", "signs": "agree"}, "rates": {"about": "By transition-state theory, at kT/h over the highest in free energy of the top and the two sides, with no tunnelling, diffusion or count of equivalent paths. Where two fragments meet, a constant is per site, and is to be multiplied by both coverages. The adsorbate's atoms vibrate harmonically on a rigid slab, with imaginary modes and those under 50 cm⁻¹ raised to that, which understates the entropy of what is loosely bound.", "°C": [200, 300, 400], "forward": {"rev-vdW-DF2_zero_point_change_to_the_top_eV": -0.05, "rev-vdW-DF2_prefactor_over_the_top_at_300_°C_per_s": "9.6e+11", "log10_rate_constant_per_s": {"rev-vdW-DF2": [5.6, 6.7, 7.5], "r²SCAN+rVV10": [4.0, 5.4, 6.5], "optB88-vdW": [5.2, 6.4, 7.3], "RPBE": [-0.3, 1.9, 3.4], "range": [5.9, 4.8, 4.1], "range_without_RPBE": [1.6, 1.3, 1.0]}}, "backward": {"rev-vdW-DF2_zero_point_change_to_the_top_eV": -0.02, "rev-vdW-DF2_prefactor_over_the_top_at_300_°C_per_s": "3.2e+12", "log10_rate_constant_per_s": {"rev-vdW-DF2": [-5.2, -2.1, 0.1], "r²SCAN+rVV10": [-7.4, -3.9, -1.4], "optB88-vdW": [-4.9, -1.8, 0.3], "RPBE": [-5.8, -2.6, -0.3], "range": [2.5, 2.1, 1.7], "range_without_RPBE": [2.5, 2.1, 1.7]}}, "from_the_gas": {"about": "Of an ideal gas that is trapped at every collision, and then either leaves or takes this step, on 15 sites a nm².", "collisions_per_site_and_s_at_10_Pa": [6500.0, 5900.0, 5500.0], "log10_chance_per_collision": {"rev-vdW-DF2": [-7.4, -6.7, -6.1], "r²SCAN+rVV10": [-8.8, -7.8, -7.1], "optB88-vdW": [-6.6, -6.0, -5.6], "RPBE": [-19.2, -16.4, -14.4], "range": [12.6, 10.4, 8.8], "range_without_RPBE": [2.2, 1.8, 1.5]}}}, "in_rev-vdW-DF2": {"apart": {"SiCl3F*": "no bond to the slab", "SiCl3*": "Si to 1 Si; Cl to 1 Zr", "F*": "F to 1 Si and 1 Zr"}, "along_the_path": {"before": {"eV_against_the_top_on_the_structures_mesh": -0.01, "parting_F1–Si2_Å": 1.89, "bonded": "F to 1 Zr; Si to 1 Si; Cl to 1 Zr"}, "top": {"eV_against_the_top_on_the_structures_mesh": 0.0, "parting_F1–Si2_Å": 2.07, "bonded": "F to 1 Zr; Si to 1 Si; Cl to 1 Zr"}, "after": {"eV_against_the_top_on_the_structures_mesh": -0.24, "parting_F1–Si2_Å": 3.3, "bonded": "F to 1 Zr; Si to 1 Si; Cl to 1 Zr"}}, "at_the_top": {"bonds_to_the_slab_Å": {"F1–Zr(s)": [2.21], "Si2–Si(s)": [2.34], "Cl4–Zr(s)": [2.98]}, "own_bonds_Å": {"F1–Si2": 2.07, "Si2–Cl3": 2.06, "Si2–Cl4": 2.18, "Si2–Cl5": 2.15}, "bader_charge_e": -0.92, "bader_charges_e": {"F1": -0.81, "Si2": 2.0, "Cl3": -0.69, "Cl4": -0.7, "Cl5": -0.71}, "work_function_eV": {"clean": 4.95, "with_it": 5.54}, "d_band_centre_of_the_bonded_atoms_when_clean_eV": 1.29, "largest_move_of_a_slab_atom_Å": 0.27, "wavenumbers_cm-1": "111i 36 43 56 95 103 134 181 191 204 256 335 398 416 558", "structure_Å": "F1 0.00 0.00 0.92; Si2 1.66 0.57 2.01; Cl3 0.57 -0.16 3.59; Cl4 1.21 2.66 1.58; Cl5 3.49 0.96 3.06; Zr(s) 0.14 -0.63 -1.19; Si(s) 2.80 -0.17 0.11; Zr(s) 2.21 2.46 -1.22"}}, "notes": ["SiCl3F* is taken as it lands from the gas, with no full bond from its Si to the slab. A form with one may be much lower, and may be the one in which it lands on another face.", "In RPBE the reactant lies above the free molecule at this structure, so that method's rates here mean little."], "run_times": ["a search for a fragment's poses with the learned potential PET-MAD (59 atoms): 226 s on 16 vCPUs (AMD EPYC).", "a search for a step's saddles with the learned potential PET-MAD (59 atoms): 2,165 s on 16 vCPUs (AMD EPYC).", "rev-vdW-DF2 search for a saddle and its ends in our DFT code, with the learned potential PET-MAD choosing the steps (59 atoms): 1,193 s on 16 vCPUs (Intel Xeon).", "rev-vdW-DF2 relaxation of a slab in our DFT code (54 atoms): 18 s on 16 vCPUs (AMD EPYC).", "rev-vdW-DF2 single point on a slab in our DFT code, with a search for lower electronic states, 3 runs (54 to 59 atoms): 10 to 330 s each on 16 vCPUs (AMD EPYC, Intel Xeon).", "r²SCAN+rVV10 single point on a slab in our DFT code, with a search for lower electronic states, 2 runs (54 to 59 atoms): 140 to 227 s each on 16 vCPUs (Intel Xeon).", "optB88-vdW single point on a slab in our DFT code, with a search for lower electronic states, 2 runs (54 to 59 atoms): 33 to 75 s each on 16 vCPUs (AMD EPYC, Intel Xeon).", "RPBE single point on a slab in our DFT code, with a search for lower electronic states, 2 runs (54 to 59 atoms): 25 to 42 s each on 16 vCPUs (Intel Xeon).", "searches for saddles and their ends with a learned potential, and not DFT (59 atoms): 18 s on one shared H100.", "rev-vdW-DF2 force constants of an adsorbate by finite differences in our DFT code (59 atoms): 190 s on 16 vCPUs (AMD EPYC)."]}